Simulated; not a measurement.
{"formula": "La3Zn8Al3", "space_group": "Immm", "property": "relaxed structure and formation energy", "method": {"name": "r²SCAN", "program": "dft", "known_error": "On alloys and other crystals with few anions or none in our tests, it missed measured formation enthalpies by 0.05 eV per atom and volumes by 1.5% on average. Its competing phases and elements may have used any of our builds. Put on one zero, their energies agreed within 0.13 meV per atom in nine of ten, but about one magnetic run in fifty ended in another state."}, "notes": ["A learned potential took the relaxation's first steps, and DFT finished it. No distortion of lower symmetry was looked for, except any that an order of spins or orbitals brings, so the crystal may be unstable against one.", "The hull is built from a list of measured and predicted phases of these elements, in the same method. Most of those were relaxed by a learned potential and then loosely by DFT, which in a few left the potential's cell as it was.", "The states at the Fermi level are averaged over about 0.1 eV.", "A label such as La1 counts that element's sites, in the structure's order.", "The formation energy is relative to double hcp La, hcp Zn and fcc Al.", "Our list of phases has no other structure of this formula, so none was compared."], "structure": {"cell": {"a": 4.385, "b": 9.638, "c": 13.079}, "sites": [["La", "2a", 0, 0, 0], ["La", "4i", 0, 0, 0.3047], ["Zn", "8l", 0, 0.2756, 0.1386], ["Zn", "8l", 0, 0.3638, 0.3385], ["Al", "2d", 0.5, 0, 0.5], ["Al", "4h", 0, 0.2114, 0.5]], "relaxed_in": "r²SCAN", "before_relaxation": {"source": "a calculated one from the Alexandria database", "space_group": "Immm", "cell": {"a": 4.461, "b": 9.554, "c": 13.211}, "sites": [["La", "2a", 0, 0, 0], ["La", "4i", 0, 0, 0.3032], ["Zn", "8l", 0, 0.2767, 0.1393], ["Zn", "8l", 0, 0.3642, 0.3394], ["Al", "2d", 0.5, 0, 0.5], ["Al", "4h", 0, 0.208, 0.5]]}}, "values": {"formation_energy_eV_per_atom": -0.387, "energy_above_hull_meV_per_atom": 60, "cohesive_energy_eV_per_atom": 2.84, "band_gap_eV": 0.0, "states_at_fermi_level_per_eV_per_atom": 0.54, "unenhanced_sommerfeld_coefficient_mJ_per_K2_per_mol_of_atoms": 1.27, "density_g_per_cm3": 6.13, "volume_Å3_per_atom": 19.74, "magnetic_order": "none", "dimensions_of_bonding": 3, "is_polar": false, "nearest_neighbours_Å": {"Zn–Al": 2.57, "Zn–Zn": 2.59, "La–Zn": 3.17}, "neighbours": {"La1": "12 Zn (4 at 3.22 and 8 at 3.32 Å), 4 Al at 3.54 Å and 2 La at 3.99 Å", "La2": "12 Zn (8 at 3.17, 2 at 3.43 and 2 at 3.53 Å), 4 Al (2 at 3.27 and 2 at 3.37 Å) and 1 La at 3.99 Å", "Zn1": "3 Zn (2 at 2.59 and 1 at 2.75 Å), 3 Al (1 at 2.82 and 2 at 2.85 Å) and 4 La (2 at 3.17, 1 at 3.22 and 1 at 3.43 Å)", "Zn2": "1 Al at 2.57 Å, 4 Zn (2 at 2.59, 1 at 2.63 and 1 at 2.75 Å) and 5 La (2 at 3.17, 2 at 3.32 and 1 at 3.53 Å)", "Al1": "4 Zn at 2.82 Å, 4 Al at 2.99 Å and 4 La at 3.37 Å [distorted cuboctahedron]", "Al2": "6 Zn (2 at 2.57 and 4 at 2.85 Å), 2 Al at 2.99 Å and 4 La (2 at 3.27 and 2 at 3.54 Å)"}, "lowest_mixture_of_other_formulas": [{"formula": "LaZn2Al2", "space_group": "I4/mmm", "share_of_atoms": 0.536, "formation_energy_eV_per_atom": -0.507, "structure_is_from": "the Materials Project"}, {"formula": "LaZn4", "space_group": "Cmcm", "share_of_atoms": 0.357, "formation_energy_eV_per_atom": -0.372, "structure_is_from": "the Materials Project"}, {"formula": "LaZn2", "space_group": "Imma", "share_of_atoms": 0.107, "formation_energy_eV_per_atom": -0.4, "structure_is_from": "the Materials Project"}], "energy_above_that_mixture_meV_per_atom": 60}, "notes_on_the_results": {"notes": ["No lower state came from starting with parallel spins. The relaxation ended with a net 0.10 μB in its cell of 14 atoms, which counts as only a trace, so the final run had no spin."]}, "run_times": {"relaxation_and_ground_state": ["The learned potential PET-MAD, first guess at the structure, which DFT may not use (14 atoms): 11 s on 4 vCPUs (AMD EPYC).", "r²SCAN single point, 2 runs (14 atoms): 13 s (135 k-points, light settings) and 26 s (40 k-points, spin-polarised) on 4 vCPUs (AMD EPYC).", "r²SCAN single point, 3 runs (14 atoms): from 8 s to 12 s (both of those: 135 k-points, spin-polarised, light settings) on 16 vCPUs (AMD EPYC), summing to 30 s.", "r²SCAN relaxation, 3 runs (14 atoms): from 20 s (324 k-points, 6 steps) to 33 s (135 k-points, spin-polarised, 5 steps) on 16 vCPUs (AMD EPYC), summing to 86 s.", "r²SCAN single point with band energies (14 atoms, 160 k-points, bands at 135 k-points): 16 s on 16 vCPUs (AMD EPYC).", "Together these used 39 vCPU-minutes."]}}